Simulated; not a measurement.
{"material": "amorphous SiO₂/largely crystalline HfO₂ with an oxide layer of 75% Al and 25% Zr", "family": "dipole layers between amorphous silica and largely crystalline hafnia", "design": {"dopant": "Al", "codopant": "Zr", "share": 25}, "added_cations_1e14_per_cm2": {"Al": 5.44, "Zr": 1.81}, "method": "Learned potentials made this structure. NEP89 quenched the two films, and PET-MAD relaxed them, and then, with every mass set to 25 u, melted the middle of the stack at 5000 K, held it at 3200 K for 4.5 ps, cooled it to 1400 K in 9 ps and then to 100 K, and relaxed it. r²SCAN at 500 eV (PAW, Γ point, dipole correction) then relaxed it for up to 12 steps, towards 0.12 eV/Å. Atoms tagged 0 stayed where the potentials put them, and those tagged 2 moved as one body. The undoped stacks' and crystalline oxides' values were calculated beforehand in the DFT code, with the same PAW files. A threshold shift is the vacuum step of a blank, which is the same stack with a layer of HfO₂, less this stack's.", "check_against_measurements": "This method missed its check: for six elements, differences between mean shifts were 0.32 V off, where 0.25 was allowed and predicting no change gives 0.44. That supports a large change's direction, and not its size. The other quantities are unchecked. Measured with Al alone, in other stacks: +40 mV for each 10¹⁴/cm² (Suarez-Segovia et al., IEEE Electron Device Letters), and +0.12 V for 0.56 nm of its oxide (Zheng et al., IEEE Transactions on Electron Devices, 2022). No measured shift was compared for Zr.", "limits": "There is no silicon channel, gate metal or fixed charge, and the layer was put at the interface by hand. The potentials have no explicit long-range electrostatics. PET-MAD's energies favour large dipoles more than r²SCAN's do, so it probably exaggerates differences between layers. The slab's free faces can set its gap. The melt's height is fixed by an assumed volume for each oxide, which the added thickness mostly repeats.", "note": "This is one small glass. Its step scatters from glass to glass by 0.6 to 1.2 V, depending on the layer, so only the mean of many is a prediction. A state's shares are as the DFT code divides it among the atoms, and another division would give other shares.", "zero_of_the_shifts": "The blank only adds HfO₂ to HfO₂, which should shift nothing, yet its vacuum step lies 0.26 ± 0.05 V from that of the stack with no layer, for an unknown cause. So the zero of these shifts is unsure by about that much, and those from the blank were mostly more negative than the measured ones.", "threshold_shift_of_all_cells_V": {"mean": 0.137, "standard_error": 0.077, "cells": 126, "mean_from_the_stack_with_no_layer": 0.397}, "r2SCAN": {"vacuum_step_hafnia_less_silica_eV": -0.866, "slab_gap_eV": 4.503, "highest_filled_state_shares": {"Si": 0.0, "O": 0.95, "Hf": 0.04, "Al": 0.0, "Zr": 0.0}, "lowest_empty_state_shares": {"Si": 0.02, "O": 0.4, "Hf": 0.06, "Al": 0.03, "Zr": 0.5}, "threshold_shift_V": -0.678, "largest_force_left_eV_per_angstrom": 0.111, "dopants": {"Al": {"effective_coordination_number": 3.91, "oxygen_bond_angstrom": 1.766, "share_of_its_oxygens_on_Si": 0.2, "share_of_its_oxygens_on_Hf": 0.55}, "Zr": {"effective_coordination_number": 3.53, "oxygen_bond_angstrom": 1.96, "share_of_its_oxygens_on_Si": 0.0, "share_of_its_oxygens_on_Hf": 0.17}}, "Si_O_Si_bridges": 46, "oxygens_on_one_Si": 4, "O_O_bonds": 0}, "structure_from_the_learned_potentials": {"cell_angstrom": [10.5, 10.5, 29.0], "elements": "Si O Si Si Si O O O O Si O O Si O O O O O Si O O Si O O Si Si O Si O Si O O O O Si O O Si O Si O O O Si Si O Si Si Si O Si O O O Si O O O O O O O O Si O O O O O Si O O Hf O Hf O O O O O O Hf O O O Hf Hf O Hf O O Hf Hf Hf O O Hf O Hf O O Hf Hf Hf O Hf O O O Hf O O Hf Hf Hf O O O O O O Hf O O Hf O O O O O O O O O O Hf O O Hf Hf O O O O O Al Al O Zr Al O O O Al O O O O O O Al Zr O Al O", "tags": "000010011100010000011100110110011101101110000110110000111001101111001000221212122212212122222111211121122122221122122121122111222221111112111111111111111111111111111", "positions_angstrom": [[8.664, 9.329, 6.408], [10.185, 8.838, 6.347], [7.684, 6.596, 6.261], [7.259, 2.282, 8.687], [8.728, 8.475, 11.466], [2.057, 10.131, 6.329], [5.978, 1.662, 7.894], [2.723, 5.396, 11.27], [4.138, 7.526, 11.988], [2.802, 2.386, 9.24], [9.453, 3.037, 5.415], [3.985, 9.291, 7.805], [4.941, 5.082, 6.435], [10.091, 0.021, 9.422], [10.035, 4.465, 7.664], [1.264, 8.725, 8.393], [8.048, 9.364, 7.928], [1.68, 3.224, 8.461], [7.469, 8.053, 8.728], [3.435, 10.04, 12.695], [3.557, 7.281, 9.532], [1.84, 9.942, 12.349], [6.226, 5.941, 5.918], [8.746, 0.332, 5.798], [5.271, 4.377, 9.362], [3.892, 6.405, 10.856], [8.416, 2.32, 7.572], [9.113, 0.724, 10.528], [4.157, 3.208, 9.521], [5.539, 1.998, 6.348], [4.389, 0.881, 6.077], [0.568, 6.28, 12.506], [10.152, 8.17, 10.635], [7.78, 1.371, 9.908], [3.386, 0.126, 7.119], [2.164, 2.009, 10.673], [0.465, 4.95, 10.118], [2.026, 5.938, 6.282], [8.74, 10.112, 11.636], [4.623, 9.086, 11.975], [6.751, 3.709, 9.283], [6.88, 1.986, 5.425], [7.811, 8.13, 5.66], [4.512, 8.522, 9.106], [0.859, 4.606, 8.578], [9.989, 1.904, 11.222], [0.971, 2.196, 11.734], [1.22, 8.806, 6.772], [1.166, 5.121, 11.585], [5.18, 5.42, 10.613], [9.922, 4.499, 6.035], [8.8, 5.603, 5.639], [1.813, 5.718, 7.883], [5.887, 7.891, 8.587], [1.055, 7.278, 13.73], [1.057, 3.672, 12.369], [6.905, 3.777, 15.208], [4.932, 5.23, 8.038], [3.539, 5.602, 5.816], [1.696, 9.748, 10.766], [1.429, 1.016, 12.856], [0.9, 5.006, 5.518], [4.719, 9.5, 10.399], [0.531, 9.223, 9.749], [7.675, 8.066, 10.303], [8.249, 7.789, 12.828], [4.967, 3.49, 6.124], [1.839, 7.519, 6.029], [1.048, 8.847, 13.171], [8.409, 1.913, 6.001], [7.998, 6.759, 7.876], [3.024, 1.074, 8.362], [6.284, 5.249, 22.06], [7.396, 3.499, 21.769], [4.574, 10.469, 19.451], [10.117, 10.497, 21.572], [0.787, 1.729, 19.89], [7.726, 1.75, 23.583], [4.134, 5.272, 15.767], [4.917, 1.747, 23.535], [10.116, 3.492, 21.567], [3.62, 10.496, 23.158], [0.293, 7.224, 17.772], [2.147, 10.496, 21.766], [7.397, 0.001, 21.77], [1.977, 8.755, 18.233], [1.032, 1.746, 22.048], [0.736, 5.191, 19.766], [1.034, 8.746, 22.051], [2.475, 8.748, 23.581], [2.475, 1.749, 23.574], [8.872, 3.497, 23.156], [1.034, 5.245, 22.05], [9.831, 3.439, 19.386], [8.717, 1.781, 19.739], [9.852, 3.213, 15.093], [6.285, 8.751, 22.058], [5.628, 6.633, 17.786], [9.718, 7.013, 19.496], [8.447, 3.168, 17.606], [4.868, 10.499, 21.575], [2.04, 5.143, 18.2], [2.044, 1.634, 18.195], [8.871, 10.499, 23.158], [7.728, 5.248, 23.585], [5.248, 9.794, 16.064], [10.169, 1.748, 23.528], [4.918, 5.248, 23.534], [2.146, 6.996, 21.767], [6.281, 1.75, 22.059], [5.903, 9.245, 12.858], [3.112, 3.443, 17.99], [3.62, 6.996, 23.159], [3.618, 3.496, 23.158], [9.876, 0.014, 19.484], [10.114, 6.996, 21.568], [4.918, 8.746, 23.531], [3.492, 8.74, 19.634], [2.475, 5.246, 23.58], [3.191, 10.428, 17.798], [5.999, 1.686, 19.952], [8.874, 6.997, 23.159], [7.728, 8.753, 23.585], [8.676, 5.508, 16.488], [4.594, 3.489, 19.467], [3.479, 1.672, 19.674], [4.867, 6.997, 21.575], [10.17, 5.245, 23.524], [4.867, 3.497, 21.576], [2.147, 3.498, 21.763], [10.17, 8.742, 23.527], [6.042, 5.29, 19.941], [8.843, 8.808, 20.048], [3.502, 5.205, 19.735], [6.002, 3.479, 18.048], [4.558, 6.915, 19.406], [0.818, 8.709, 19.884], [7.396, 7.0, 21.775], [7.209, 1.717, 18.347], [7.132, 5.387, 18.118], [5.774, 0.245, 17.781], [6.036, 8.815, 19.81], [6.802, 8.912, 15.367], [2.889, 6.933, 18.02], [4.099, 3.253, 13.576], [7.528, 8.86, 18.866], [0.764, 3.398, 16.006], [1.085, 5.121, 16.328], [3.188, 1.703, 14.214], [10.245, 6.335, 16.294], [2.537, 6.869, 14.138], [8.031, 7.281, 18.325], [5.618, 6.668, 14.158], [6.794, 8.068, 13.825], [0.587, 3.155, 17.808], [3.876, 8.436, 15.976], [8.728, 5.151, 19.466], [2.034, 2.168, 15.779], [0.685, 10.467, 17.94], [4.655, 0.827, 15.023], [3.953, 6.922, 15.136], [5.342, 4.61, 14.463], [8.219, 10.361, 18.184], [8.496, 3.829, 15.903], [10.47, 7.266, 14.89]]}, "structure_after_r2SCAN": {"cell_angstrom": [10.5, 10.5, 29.0], "elements": "Si O Si Si Si O O O O Si O O Si O O O O O Si O O Si O O Si Si O Si O Si O O O O Si O O Si O Si O O O Si Si O Si Si Si O Si O O O Si O O O O O O O O Si O O O O O Si O O Hf O Hf O O O O O O Hf O O O Hf Hf O Hf O O Hf Hf Hf O O Hf O Hf O O Hf Hf Hf O Hf O O O Hf O O Hf Hf Hf O O O O O O Hf O O Hf O O O O O O O O O O Hf O O Hf Hf O O O O O Al Al O Zr Al O O O Al O O O O O O Al Zr O Al O", "tags": "000010011100010000011100110110011101101110000110110000111001101111001000221212122212212122222111211121122122221122122121122111222221111112111111111111111111111111111", "positions_angstrom": [[8.664, 9.329, 6.408], [10.185, 8.838, 6.347], [7.684, 6.596, 6.261], [7.259, 2.282, 8.687], [8.83, 8.442, 11.43], [2.057, 10.131, 6.329], [5.978, 1.662, 7.894], [2.818, 5.323, 11.191], [4.206, 7.497, 11.98], [2.812, 2.392, 9.239], [9.453, 3.037, 5.415], [3.985, 9.291, 7.805], [4.941, 5.082, 6.435], [10.19, 0.05, 9.464], [10.035, 4.465, 7.664], [1.264, 8.725, 8.393], [8.048, 9.364, 7.928], [1.68, 3.224, 8.461], [7.469, 8.053, 8.728], [3.674, 10.048, 12.663], [3.558, 7.293, 9.549], [2.044, 9.927, 12.377], [6.226, 5.941, 5.918], [8.746, 0.332, 5.798], [5.29, 4.377, 9.353], [3.952, 6.385, 10.842], [8.416, 2.32, 7.572], [9.185, 0.733, 10.562], [4.18, 3.202, 9.506], [5.539, 1.998, 6.348], [4.389, 0.881, 6.077], [0.811, 6.29, 12.517], [10.257, 8.167, 10.631], [7.868, 1.412, 9.915], [3.386, 0.126, 7.119], [2.215, 1.996, 10.68], [0.497, 4.95, 10.129], [2.026, 5.938, 6.282], [8.78, 10.076, 11.612], [4.804, 9.008, 11.953], [6.768, 3.71, 9.271], [6.88, 1.986, 5.425], [7.811, 8.13, 5.66], [4.512, 8.522, 9.106], [0.859, 4.606, 8.578], [10.081, 1.845, 11.344], [1.083, 2.152, 11.818], [1.22, 8.806, 6.772], [1.268, 5.091, 11.57], [5.255, 5.442, 10.575], [9.922, 4.499, 6.035], [8.8, 5.603, 5.639], [1.813, 5.718, 7.883], [5.887, 7.891, 8.587], [1.416, 7.188, 13.766], [1.166, 3.662, 12.367], [7.593, 3.672, 15.302], [4.932, 5.23, 8.038], [3.539, 5.602, 5.816], [1.813, 9.718, 10.8], [1.646, 0.977, 12.879], [0.9, 5.006, 5.518], [4.822, 9.48, 10.393], [0.623, 9.244, 9.779], [7.753, 8.038, 10.285], [8.474, 7.68, 12.778], [4.967, 3.49, 6.124], [1.839, 7.519, 6.029], [1.413, 8.774, 13.256], [8.409, 1.913, 6.001], [7.998, 6.759, 7.876], [3.024, 1.074, 8.362], [7.33, 4.843, 22.052], [8.442, 3.094, 21.762], [5.604, 10.106, 19.469], [11.163, 10.091, 21.564], [1.795, 1.342, 19.895], [8.773, 1.344, 23.576], [4.571, 5.086, 15.878], [5.964, 1.341, 23.528], [11.162, 3.086, 21.56], [4.666, 10.091, 23.151], [1.227, 6.931, 17.74], [3.194, 10.09, 21.759], [8.444, -0.404, 21.762], [2.985, 8.372, 18.145], [2.078, 1.34, 22.041], [1.76, 4.795, 19.7], [2.08, 8.341, 22.043], [3.522, 8.342, 23.573], [3.521, 1.343, 23.567], [9.918, 3.091, 23.149], [2.08, 4.84, 22.042], [10.824, 3.067, 19.408], [9.732, 1.39, 19.705], [10.586, 2.87, 15.045], [7.331, 8.345, 22.05], [6.558, 6.202, 17.785], [10.746, 6.625, 19.499], [9.37, 2.781, 17.539], [5.914, 10.094, 21.568], [3.052, 4.716, 18.085], [3.005, 1.27, 18.226], [9.917, 10.093, 23.15], [8.775, 4.842, 23.578], [5.682, 9.587, 16.171], [11.216, 1.342, 23.52], [5.964, 4.842, 23.526], [3.192, 6.591, 21.76], [7.328, 1.344, 22.051], [6.114, 9.055, 12.797], [4.118, 3.003, 17.925], [4.667, 6.59, 23.152], [4.664, 3.091, 23.151], [10.883, -0.399, 19.478], [11.161, 6.59, 21.56], [5.964, 8.34, 23.523], [4.516, 8.39, 19.546], [3.521, 4.841, 23.572], [4.202, 10.122, 17.763], [7.024, 1.269, 19.95], [9.92, 6.591, 23.151], [8.774, 8.347, 23.577], [9.53, 5.141, 16.522], [5.576, 3.074, 19.475], [4.461, 1.282, 19.7], [5.913, 6.591, 21.567], [11.216, 4.839, 23.517], [5.913, 3.091, 21.568], [3.193, 3.093, 21.755], [11.216, 8.336, 23.519], [7.031, 4.9, 19.957], [9.854, 8.408, 20.059], [4.484, 4.762, 19.687], [6.968, 3.079, 18.074], [5.516, 6.504, 19.417], [1.841, 8.313, 19.866], [8.442, 6.594, 21.767], [8.212, 1.306, 18.326], [8.092, 4.991, 18.149], [6.712, -0.071, 17.726], [7.05, 8.442, 19.805], [7.101, 8.624, 15.33], [3.821, 6.526, 18.113], [4.808, 3.095, 13.636], [8.536, 8.451, 18.875], [1.481, 3.054, 16.001], [1.83, 4.778, 16.318], [3.834, 1.485, 14.073], [11.039, 6.039, 16.34], [2.895, 6.706, 14.138], [9.014, 6.866, 18.37], [5.908, 6.453, 14.112], [7.028, 7.884, 13.768], [1.539, 2.762, 17.795], [4.241, 8.168, 16.096], [9.73, 4.746, 19.473], [2.767, 1.887, 15.651], [1.686, 10.096, 17.931], [5.205, 0.522, 14.952], [4.31, 6.696, 15.132], [5.92, 4.431, 14.66], [9.203, 9.948, 18.194], [9.243, 3.518, 15.864], [10.93, 7.089, 14.998]]}, "run_times": ["melt and quench of 2 cells with the learned potential PET-MAD, 64 runs (165 atoms): 2,112 to 6,407 s each on 4 vCPUs (AMD EPYC, Intel Xeon).", "r²SCAN relaxation, 128 runs (165 atoms): 99 to 1,020 s each on 16 vCPUs (AMD EPYC, Intel Xeon).", "HSE06 single point, 3 runs (165 atoms): 383 to 416 s each on 16 vCPUs (AMD EPYC)."]}